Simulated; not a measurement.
{"formula": "CaCo2GeAs", "space_group": "I4mm", "property": "Bader charges", "method": {"name": "r²SCAN, with Bader's analysis of the density", "program": "our DFT code", "known_error": "In our tests on over 100 crystals, our DFT code's and VASP's mean charges of an element differed by 0.01 e in the median, and by about 0.3 e at most, in perchlorates, where our DFT code's match a calculation with all the electrons."}, "notes": ["A Bader charge is not an oxidation state: in a salt it's usually smaller, and in an alloy it also counts how the atoms share the space.", "Our own script averages the atoms' charges, and gives any maximum of the density on a bond between two like atoms of a non-metal or metalloid to those atoms.", "Electrons between the atoms, as in an electride, count as an atom's unless the density has a maximum there.", "The remaining notes are on the crystal's structure and ground state.", "r²SCAN puts the magnetic metals Cr, Fe and Co too low in energy beside many of their compounds, so one that has been made can seem unstable, most of all where that element is among its competing phases.", "r²SCAN can give a metal moments that are too large, or that the real one lacks, and can choose the wrong order."], "caution": "The crystal's structure or ground state is in some doubt; see the notes after the results.", "values": {"mean_charges_e": {"Ca": 1.4, "Co": -0.11, "Ge": -0.41, "As": -0.78}, "mean_basin_volumes_Å3": {"Ca": 13.1, "Co": 13.7, "Ge": 19.3, "As": 21.1}}, "structure": {"cell": {"a": 3.982, "c": 10.182}, "sites": [["Ca", "2a", 0, 0, 0], ["Co", "4b", 0, 0.5, 0.2485], ["Ge", "2a", 0, 0, 0.3655], ["As", "2a", 0, 0, 0.6324]], "relaxed_in": "r²SCAN", "starting_structure": "a calculated one from the Open Quantum Materials Database"}, "ground_state": {"method": "r²SCAN", "program": "our DFT code", "energy_above_hull_meV_per_atom": 48, "magnetic_order": "antiferromagnetic"}, "notes_on_the_results": {"notes": ["The remaining notes are on the crystal's structure and ground state.", "In its magnetic order, a distortion strains the crystal by up to 1.3%, which is averaged out in the structure that is given."]}, "run_times": {"this_property": ["Our DFT code, r²SCAN single point with Bader charges (10 atoms, 600 k-points, spin-polarised): 60 s on 16 vCPUs (AMD EPYC)."]}}